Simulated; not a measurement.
{"formula": "La2Mg3Al", "space_group": "R-3m", "property": "relaxed structure and formation energy", "method": {"name": "r²SCAN", "program": "dft", "known_error": "On alloys and other crystals with few anions or none in our tests, it missed measured formation enthalpies by 0.05 eV per atom and volumes by 1.5% on average. Its competing phases and elements may have used any of our builds. Put on one zero, their energies agreed within 0.13 meV per atom in nine of ten, but about one magnetic run in fifty ended in another state."}, "notes": ["A learned potential took the relaxation's first steps, and DFT finished it. No distortion of lower symmetry was looked for, except any that an order of spins or orbitals brings, so the crystal may be unstable against one.", "The hull is built from a list of measured and predicted phases of these elements, in the same method. Most of those were relaxed by a learned potential and then loosely by DFT, which in a few left the potential's cell as it was.", "The states at the Fermi level are averaged over about 0.1 eV.", "The formation energy is relative to double hcp La, hcp Mg and fcc Al.", "Our list of phases has no other structure of this formula, so none was compared."], "structure": {"cell": {"a": 5.979, "c": 15.38}, "sites": [["La", "6c", 0, 0, 0.3658], ["Mg", "9d", 0.5, 0, 0.5], ["Al", "3a", 0, 0, 0]], "relaxed_in": "r²SCAN", "before_relaxation": {"source": "a calculated one from the Alexandria database", "space_group": "R-3m", "cell": {"a": 5.99, "c": 15.295}, "sites": [["La", "6c", 0, 0, 0.3671], ["Mg", "9d", 0.5, 0, 0.5], ["Al", "3a", 0, 0, 0]]}}, "values": {"formation_energy_eV_per_atom": -0.243, "energy_above_hull_meV_per_atom": 14, "cohesive_energy_eV_per_atom": 3.01, "band_gap_eV": 0.0, "states_at_fermi_level_per_eV_per_atom": 0.66, "unenhanced_sommerfeld_coefficient_mJ_per_K2_per_mol_of_atoms": 1.55, "density_g_per_cm3": 3.95, "volume_Å3_per_atom": 26.45, "magnetic_order": "none", "dimensions_of_bonding": 3, "is_polar": false, "nearest_neighbours_Å": {"Mg–Mg": 2.99, "Mg–Al": 3.09, "La–Al": 3.49}, "neighbours": {"La": "3 Al at 3.49 Å, 9 Mg (3 at 3.52 and 6 at 3.63 Å) and 4 La (3 at 3.59 and 1 at 4.13 Å)", "Mg": "4 Mg at 2.99 Å, 2 Al at 3.09 Å and 6 La (2 at 3.52 and 4 at 3.63 Å) [icosahedron]", "Al": "6 Mg at 3.09 Å and 6 La at 3.49 Å [icosahedron]"}, "lowest_mixture_of_other_formulas": [{"formula": "LaMg3", "space_group": "Fm-3m", "share_of_atoms": 0.667, "formation_energy_eV_per_atom": -0.152, "structure_is_from": "the Materials Project"}, {"formula": "LaAl", "space_group": "Cmcm", "share_of_atoms": 0.333, "formation_energy_eV_per_atom": -0.466, "structure_is_from": "the Materials Project"}], "energy_above_that_mixture_meV_per_atom": 14}, "notes_on_the_results": {"notes": ["The relaxed crystal is itself among the listed phases, one from Alexandria.", "No lower state came from starting with parallel or opposed spins."]}, "run_times": {"relaxation_and_ground_state": ["The learned potential PET-MAD, first guess at the structure, which DFT may not use (6 atoms): 13 s on 4 vCPUs (AMD EPYC).", "r²SCAN single point, 9 runs: from 4 s (6 atoms, 4×4×4 k-mesh, spin-polarised) to 14 s (12 atoms, 108 k-points, spin-polarised, light settings) on 4 vCPUs (AMD EPYC), summing to 89 s.", "r²SCAN single point, 2 runs (12 atoms, 108 k-points, spin-polarised, light settings): 9 s each on 16 vCPUs (AMD EPYC).", "r²SCAN relaxation (6 atoms, 320 k-points, 5 steps): 20 s on 4 vCPUs (AMD EPYC).", "r²SCAN single point with band energies (6 atoms, 7×7×7 k-mesh, bands at 162 k-points): 14 s on 4 vCPUs (AMD EPYC).", "Together these used 14 vCPU-minutes."]}}